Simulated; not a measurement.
{"material": "HfO2 with Ca on 3.12% of the cation sites and compensating vacancies on 1.56% of the O sites, as a (111) film at -2% biaxial strain", "series": ["Fluorite oxides with 1 Ca on cation sites and 1 anion vacancy, in a cell of 32 formula units, as a (111) film at -2% strain: the host changes", "HfO2 with 1 X on cation sites and 1 anion vacancy, in a cell of 32 formula units, as a (111) film at -2% strain: the element X changes", "HfO2 with 1 Ca on cation sites and 1 anion vacancy, in a cell of 32 formula units, as a (111) film: the strain changes", "HfO2 with n Ca on cation sites and n anion vacancies, in a cell of 32 formula units, as a (111) film at -2% strain: the number n changes"], "method": "Plane-wave PAW DFT in our DFT code, with static nuclei, in a neutral periodic cell of 32 formula units, Hf31CaO63. Structures were searched with the learned potential PET-MAD, which also proposed the steps, and relaxed on r²SCAN+rVV10's forces at the k-point (¼, ¼, ¼). Values in r²SCAN, PBEsol and LDA are each relaxed again in that functional, on its own lattice, and HSE06's are single points on the r²SCAN+rVV10 structures. Energies, gaps and charges are taken on four k-points that include Γ, after a search for lower electronic states, which also tries spin in the main method, and in the others if the gap is narrow. A gap is between the last filled and the first empty level there, a defect's included. The smooth cutoff is centred at 570 eV, or 510 eV in HSE06. The film is a bulk cell with no surfaces, whose plane is held at this strain from the same composition's stress-free polar phase (positive is tensile). It can stretch and shear out of that plane. The polar phase's long axis is a, its polar and spacer layers alternate along b, and its polar axis is c. Space groups are those of the pure oxides. Each phase was tested for a plateau by relaxing its atoms further, towards 0.001 eV/Å, and then its cell if they moved, and any fall of over 0.5 meV per formula unit was kept. The cations are in one fixed quasi-random arrangement. Coordinations are Hoppe's effective ones, with their weighted bond lengths. PET-MAD tried each compensating vacancy or guest anion on each site in turn, separately in each stress-free phase. The search for the tetragonal phase leans against forms in which Hf and Zr lose their eighth bond, and of two searches for a sevenfold phase, one that keeps it whole is preferred to one that half collapses. Each rival phase is clamped to the same plane, in the lowest of the orientations that fit it best. The polar phase has the film's named orientation, and is listed again in its own lowest one, which is the fair match for its rivals. Lattices are in the first one's axes. The orientations that are tried follow the pure phase's shape and symmetry, so with dopants or vacancies an untried one can lie lower. The other methods keep the main one's orientations, which needn't be their lowest, as the functionals differ in how far they favour a denser one. A phase that wasn't found may last in an orientation that fits less well. Two cells' levels are lined up by the mean electrostatic potential at their O atoms. There is no vibrational, surface or interface energy.", "known_errors": ["The checks against measurements give mean differences, for r²SCAN+rVV10 unless another method is named. Our marks were set beforehand. A value's is in brackets, and changes between compositions or stresses have to be within 50% of their size, with 80% going the right way.", "The polar phase's lattice constants, against measured ones of HfO2 with Ce, Y or Zr and of ZrO2: 0.6% off on 16 values (mark 1%). This met our marks.", "The HSE06 gap, against a film of Hf0.5Zr0.5O2: 6% too high on 1 value (mark 10%). This met our marks.", "The tetragonal phase's energy over the monoclinic's at 0 K, against the heats of that change in hot HfO2 and ZrO2: 28% too high on 2 values (mark 30%); the change is 98% off. This missed our marks.", "Whether the dopants with which one lab found a high remanent polarisation (Y, La, Sr, Ba, Nd, Sm and Er) favour polar over monoclinic HfO2, at 6.25%, more than those with a low one (Al, Ga, In, Mg, Co and Ni): 42 of 42 pairs go the right way. This met our marks. The order within either group wasn't tested.", "Which way HfO2's phases move with more Y, Sr, Ba, Mg or Ce, against experiment: 5 of 6 go the right way. This met our marks. The wrong one is Mg's.", "Other dopants weren't checked, nor the effects of vacancies or strain.", "VASP's r²SCAN+rVV10 differs by 6% on 23 energies (of 36 meV per formula unit on average).", "In undoped crystals, on 33 energies (of 47 meV per formula unit on average), the differences from the RPA are 6% for r²SCAN+rVV10, 33% for r²SCAN, 13% for PBEsol, 35% for LDA and 50% for HSE06.", "A doped cell's stress-free phases are searched twice, the second time harder. So a lower form may remain.", "Another quasi-random arrangement of the dopants changed 84 energies between phases by 24% on average, and 28 meV per formula unit at most."], "doubts": ["Some of these results are doubtful; see the notes after them."], "energy_over_the_polar_phase_meV_per_formula_unit": {"monoclinic (P2₁/c)": {"r²SCAN+rVV10": 18.4, "r²SCAN": -0.2, "PBEsol": 7.6, "LDA": 24.7, "HSE06": -16.8, "methods_agree_on_the_sign": "no"}, "antipolar orthorhombic (Pbca)": {"r²SCAN+rVV10": -25.2, "r²SCAN": -21.8, "PBEsol": -21.6, "LDA": -23.2, "HSE06": -20.6, "methods_agree_on_the_sign": "yes"}, "tetragonal (P4₂/nmc)": {"r²SCAN+rVV10": 26.6, "r²SCAN": 20.2, "LDA": 22.2, "HSE06": 2.8, "methods_agree_on_the_sign": "yes among these, but there is no value in PBEsol"}, "best-oriented polar": {"r²SCAN+rVV10": 0.0, "r²SCAN": 0.0, "PBEsol": 0.0, "LDA": 0.0, "HSE06": 0.0, "methods_agree_on_the_sign": "too close to tell"}}, "lowest_of_these": {"r²SCAN+rVV10": "antipolar", "r²SCAN": "antipolar", "PBEsol": "antipolar", "LDA": "antipolar", "HSE06": "antipolar"}, "changes": {"from": "HfO2 with Ca on 3.12% of the cation sites and compensating vacancies on 1.56% of the O sites, as a (111) film at 0% biaxial strain", "the monoclinic (P2₁/c) phase's energy over that of the polar phase in the film's named orientation, in meV per formula unit": {"r²SCAN+rVV10": -29.8, "r²SCAN": -27.5, "PBEsol": -30.2, "LDA": -35.1, "HSE06": -30.0, "methods_agree_on_the_sign": "yes", "note": "In the other case a cell that this rests on has partly collapsed towards another phase or variant, and a lower cell wasn't counted."}, "the antipolar orthorhombic (Pbca) phase's energy over that of the polar phase in the film's named orientation, in meV per formula unit": {"r²SCAN+rVV10": -8.4, "r²SCAN": -8.2, "PBEsol": -7.7, "LDA": -7.8, "HSE06": -8.0, "methods_agree_on_the_sign": "yes"}, "the tetragonal (P4₂/nmc) phase's energy over that of the polar phase in the film's named orientation, in meV per formula unit": {"r²SCAN+rVV10": -26.9, "r²SCAN": -33.8, "LDA": -17.6, "HSE06": -46.3, "methods_agree_on_the_sign": "yes among these, but there is no value in PBEsol", "note": "In the other case the tetragonal cell has lost many of its eighth bonds."}, "the best-oriented polar phase's energy over that of the polar phase in the film's named orientation, in meV per formula unit": {"r²SCAN+rVV10": 0.0, "r²SCAN": 0.0, "PBEsol": 0.0, "LDA": 0.0, "HSE06": 0.0, "methods_agree_on_the_sign": "too close to tell"}, "the polar phase's gap, in eV": {"r²SCAN+rVV10": 0.04, "r²SCAN": 0.04, "PBEsol": 0.04, "LDA": 0.04, "HSE06": 0.05, "methods_agree_on_the_sign": "yes"}, "the polar phase's last filled and first empty levels, in eV": {"HSE06": [0.01, 0.06]}}, "phases": {"polar orthorhombic (Pca2₁)": {"search": "PET-MAD relaxed 17 starts, of which 17 kept this phase, and r²SCAN+rVV10 refined 1.", "r²SCAN+rVV10": {"a_b_c_A": [5.19, 4.988, 5.031], "angles_deg": [88.4, 88.6, 88.6], "volume_per_cation_site_A3": 32.53, "by_element": {"Ca": {"coordination": 5.9, "bond_A": 2.275, "bader_charge_e": 1.57}, "Hf": {"coordination": 6.7, "bond_A": 2.115, "bader_charge_e": 2.72}, "O": {"coordination": 3.4, "bond_A": 2.116, "bader_charge_e": -1.36}}, "mean_anion_shifts_from_fluorite_A": {"tetragonal_along_a": 0.338, "polar_along_c": 0.287, "antipolar_along_c": 0.286}, "mean_stress_in_the_plane_GPa": -8.4, "rms_shift_from_the_pure_phase_A": 0.1}, "r²SCAN": {"a_b_c_A": [5.204, 5.001, 5.048], "angles_deg": [88.4, 88.6, 88.6]}, "PBEsol": {"a_b_c_A": [5.187, 4.989, 5.031], "angles_deg": [88.4, 88.5, 88.6]}, "LDA": {"a_b_c_A": [5.141, 4.949, 4.986], "angles_deg": [88.4, 88.5, 88.6]}, "gap_eV": {"r²SCAN+rVV10": 4.09, "r²SCAN": 4.17, "PBEsol": 3.68, "LDA": 3.63, "HSE06": 5.26}, "lowest_sites_found": [{"what": "anion vacancy", "bonded_sites": ["Ca", "Hf", "Hf"], "nearest_dopant_A": 2.0}]}, "monoclinic (P2₁/c)": {"search": "PET-MAD relaxed 18 starts, of which 18 kept this phase, and r²SCAN+rVV10 refined 2.", "r²SCAN+rVV10": {"a_b_c_A": [5.025, 5.139, 5.341], "angles_deg": [83.6, 87.0, 88.8], "volume_per_cation_site_A3": 34.21, "by_element": {"Ca": {"coordination": 5.7, "bond_A": 2.254, "bader_charge_e": 1.57}, "Hf": {"coordination": 6.3, "bond_A": 2.108, "bader_charge_e": 2.72}, "O": {"coordination": 3.3, "bond_A": 2.113, "bader_charge_e": -1.36}}, "mean_stress_in_the_plane_GPa": -3.4}, "r²SCAN": {"a_b_c_A": [5.038, 5.154, 5.364], "angles_deg": [83.5, 86.9, 88.7]}, "PBEsol": {"a_b_c_A": [5.026, 5.141, 5.345], "angles_deg": [83.5, 86.9, 88.7]}, "LDA": {"a_b_c_A": [4.983, 5.097, 5.286], "angles_deg": [83.7, 87.0, 88.7]}, "gap_eV": {"r²SCAN+rVV10": 4.32, "r²SCAN": 4.4, "PBEsol": 3.91, "LDA": 3.86, "HSE06": 5.5}, "last_filled_and_first_empty_levels'_shifts_from_the_polar_phase_eV": {"HSE06": [0.02, 0.25]}, "lowest_sites_found": [{"what": "anion vacancy", "bonded_sites": ["Ca", "Hf", "Hf"], "nearest_dopant_A": 2.1}]}, "antipolar orthorhombic (Pbca)": {"search": "PET-MAD relaxed 20 starts, of which 20 kept this phase, and r²SCAN+rVV10 refined 2.", "r²SCAN+rVV10": {"a_b_c_A": [5.19, 4.967, 5.035], "angles_deg": [88.6, 88.5, 88.8], "volume_per_cation_site_A3": 32.42, "by_element": {"Ca": {"coordination": 5.9, "bond_A": 2.278, "bader_charge_e": 1.57}, "Hf": {"coordination": 6.7, "bond_A": 2.117, "bader_charge_e": 2.72}, "O": {"coordination": 3.4, "bond_A": 2.118, "bader_charge_e": -1.36}}, "mean_stress_in_the_plane_GPa": -7.4}, "r²SCAN": {"a_b_c_A": [5.202, 4.981, 5.05], "angles_deg": [88.6, 88.6, 88.8]}, "PBEsol": {"a_b_c_A": [5.188, 4.966, 5.034], "angles_deg": [88.6, 88.5, 88.8]}, "LDA": {"a_b_c_A": [5.145, 4.925, 4.989], "angles_deg": [88.7, 88.5, 88.8]}, "gap_eV": {"r²SCAN+rVV10": 4.31, "r²SCAN": 4.41, "PBEsol": 3.88, "LDA": 3.81, "HSE06": 5.47}, "last_filled_and_first_empty_levels'_shifts_from_the_polar_phase_eV": {"HSE06": [-0.11, 0.09]}, "lowest_sites_found": [{"what": "anion vacancy", "bonded_sites": ["Ca", "Hf", "Hf"], "nearest_dopant_A": 2.0}]}, "tetragonal (P4₂/nmc)": {"search": "PET-MAD relaxed 27 starts, of which 25 kept this phase, and r²SCAN+rVV10 refined 4.", "r²SCAN+rVV10": {"a_b_c_A": [5.236, 5.095, 5.095], "angles_deg": [86.6, 87.4, 86.9], "volume_per_cation_site_A3": 33.84, "by_element": {"Ca": {"coordination": 6.5, "bond_A": 2.328, "bader_charge_e": 1.58}, "Hf": {"coordination": 6.3, "bond_A": 2.12, "bader_charge_e": 2.72}, "O": {"coordination": 3.2, "bond_A": 2.126, "bader_charge_e": -1.37}}, "mean_stress_in_the_plane_GPa": 1.5, "rms_shift_from_the_pure_phase_A": 0.28, "share_of_Hf_and_Zr_with_eight_bonds_of_those_that_vacancies_allow": 0.18}, "r²SCAN": {"a_b_c_A": [5.266, 5.113, 5.116], "angles_deg": [86.5, 87.2, 86.7]}, "LDA": {"a_b_c_A": [5.169, 5.052, 5.05], "angles_deg": [86.6, 87.6, 87.1]}, "gap_eV": {"r²SCAN+rVV10": 4.6, "r²SCAN": 4.63, "LDA": 4.13, "HSE06": 5.76}, "last_filled_and_first_empty_levels'_shifts_from_the_polar_phase_eV": {"HSE06": [-0.14, 0.35]}, "lowest_sites_found": [{"what": "anion vacancy", "bonded_sites": ["Ca", "Hf", "Hf", "Hf"], "nearest_dopant_A": 2.0}]}, "non-polar orthorhombic (Pbcn)": {"search": "PET-MAD relaxed 2 starts, of which 0 kept this phase, and r²SCAN+rVV10 refined 1.", "not_found": "In r²SCAN+rVV10 it relaxed to a structure nearer to the monoclinic phase. It ended 0.22 Å rms from the pure monoclinic phase, with 0 atoms over 0.7 Å from its sites, and 38% of the way to the tetragonal phase. That end lies at +13.7 meV per formula unit from the polar phase."}, "best-oriented polar": {"search": "PET-MAD relaxed 21 starts, of which 21 kept this phase, and r²SCAN+rVV10 refined 2.", "r²SCAN+rVV10": {"a_b_c_A": [5.19, 4.988, 5.031], "angles_deg": [88.4, 88.6, 88.6], "volume_per_cation_site_A3": 32.53, "by_element": {"Ca": {"coordination": 5.9, "bond_A": 2.275, "bader_charge_e": 1.57}, "Hf": {"coordination": 6.7, "bond_A": 2.115, "bader_charge_e": 2.72}, "O": {"coordination": 3.4, "bond_A": 2.116, "bader_charge_e": -1.36}}, "mean_stress_in_the_plane_GPa": -8.4}, "r²SCAN": {"a_b_c_A": [5.204, 5.001, 5.048], "angles_deg": [88.4, 88.6, 88.6]}, "PBEsol": {"a_b_c_A": [5.187, 4.989, 5.031], "angles_deg": [88.4, 88.5, 88.6]}, "LDA": {"a_b_c_A": [5.141, 4.949, 4.986], "angles_deg": [88.4, 88.5, 88.6]}, "gap_eV": {"r²SCAN+rVV10": 4.09, "r²SCAN": 4.17, "PBEsol": 3.68, "LDA": 3.63, "HSE06": 5.27}, "last_filled_and_first_empty_levels'_shifts_from_the_polar_phase_eV": {"HSE06": [0.0, 0.0]}}}, "r²SCAN+rVV10_structure_of_the_polar_phase": {"cell_A": [[10.378, 0.133, 0.138], [0.117, 9.974, 0.138], [0.117, 0.133, 10.061]], "fractional_positions": {"Ca": "0.0119 0.0059 0.0085", "Hf": "0.0177 0.0081 0.4989; 0.9855 0.2419 0.2469; 0.9854 0.2405 0.7499; 0.0144 0.5130 0.0023; 0.0176 0.5041 0.4970; 0.9854 0.7436 0.2535; 0.9877 0.7333 0.7301; 0.2340 0.0129 0.2524; 0.2320 0.0113 0.7537; 0.2643 0.2390 0.9977; 0.2671 0.2391 0.5001; 0.2344 0.5119 0.2490; 0.2347 0.5090 0.7524; 0.2684 0.7447 0.9998; 0.2708 0.7423 0.5004; 0.5184 0.0095 0.9990; 0.5184 0.0094 0.4993; 0.4828 0.2415 0.2481; 0.4831 0.2399 0.7474; 0.5106 0.5035 0.0017; 0.5158 0.5065 0.5020; 0.4819 0.7425 0.2507; 0.4834 0.7429 0.7491; 0.7379 0.0145 0.2459; 0.7372 0.0137 0.7473; 0.7687 0.2416 0.9991; 0.7692 0.2402 0.4989; 0.7345 0.5083 0.2540; 0.7338 0.5086 0.7534; 0.7489 0.7361 0.0094; 0.7642 0.7407 0.5021", "O": "0.1345 0.1522 0.1290; 0.1201 0.1506 0.3771; 0.1300 0.1442 0.6229; 0.1279 0.1612 0.8701; 0.0654 0.4190 0.1847; 0.1869 0.4117 0.4307; 0.0674 0.4141 0.6825; 0.1858 0.4193 0.9372; 0.1290 0.6534 0.1232; 0.1205 0.6475 0.3752; 0.1335 0.6439 0.6201; 0.1109 0.6538 0.8728; 0.0699 0.9151 0.2133; 0.1911 0.9169 0.4431; 0.0613 0.9134 0.6917; 0.1866 0.9074 0.9271; 0.3841 0.1046 0.1242; 0.3707 0.1050 0.3751; 0.3828 0.1049 0.6255; 0.3711 0.1018 0.8746; 0.3169 0.3413 0.1810; 0.4375 0.3379 0.4344; 0.3154 0.3399 0.6813; 0.4349 0.3381 0.9299; 0.3816 0.6059 0.1274; 0.3691 0.6042 0.3758; 0.3832 0.6051 0.6273; 0.3650 0.6065 0.8757; 0.3182 0.8417 0.1810; 0.4386 0.8404 0.4315; 0.3161 0.8389 0.6818; 0.4421 0.8387 0.9338; 0.6295 0.1471 0.1220; 0.6215 0.1477 0.3724; 0.6311 0.1476 0.6217; 0.6181 0.1472 0.8736; 0.5667 0.4119 0.1853; 0.6856 0.4123 0.4344; 0.5678 0.4136 0.6873; 0.6856 0.4166 0.9356; 0.6259 0.6422 0.1296; 0.6175 0.6482 0.3785; 0.6321 0.6456 0.6283; 0.6130 0.6451 0.8789; 0.5766 0.9065 0.1774; 0.6882 0.9114 0.4268; 0.5691 0.9127 0.6815; 0.6988 0.9131 0.9291; 0.8755 0.1179 0.1307; 0.8713 0.1027 0.3753; 0.8834 0.1056 0.6236; 0.8642 0.1125 0.8698; 0.8180 0.3457 0.1793; 0.9358 0.3395 0.4301; 0.8150 0.3401 0.6791; 0.9323 0.3516 0.9258; 0.8771 0.6088 0.1260; 0.8669 0.6069 0.3754; 0.8816 0.5994 0.6247; 0.8680 0.6362 0.8770; 0.8317 0.8511 0.1575; 0.9379 0.8335 0.4423; 0.8175 0.8390 0.6835"}}, "notes_on_the_results": {"doubts": ["The cell that is listed as the monoclinic phase is strongly distorted, and lies 37% of the way to the tetragonal phase.", "The cell that is listed as tetragonal is so only on average. It has distorted with the cell's own period, and only 18% of the Hf and Zr that could have eight bonds keep them. An undistorted tetragonal phase would lie higher.", "In PBEsol, the tetragonal phase distorted past our own limits for counting it as that phase. It ended 0.46 Å rms from the pure tetragonal phase, with 0 atoms over 0.7 Å from its sites, and 17% of the way to the antipolar phase."]}, "run_times": ["one phase's search with PET-MAD, and its r²SCAN+rVV10 relaxations in our DFT code, 10 runs (95 atoms): 480 to 2,834 s each on 4 vCPUs (AMD EPYC).", "tighter r²SCAN+rVV10 relaxations of the phases in our DFT code, 6 runs (95 atoms): 50 to 130 s each on 8 vCPUs (AMD EPYC, Intel Xeon).", "one phase's r²SCAN+rVV10 relaxations in our DFT code as a clamped film, with starts and steps from PET-MAD, 6 runs (95 atoms): 173 to 476 s each on 8 vCPUs (AMD EPYC, Intel Xeon).", "r²SCAN+rVV10 single points in our DFT code, with a search for lower electronic states and Bader charges (95 atoms): 5,660 s on 8 vCPUs (Intel Xeon).", "the phases, bands and saddle relaxed again in r²SCAN, in our DFT code, with steps from PET-MAD (95 atoms): 1,730 s on 8 vCPUs (Intel Xeon).", "tighter r²SCAN relaxations of the phases in our DFT code (95 atoms): 539 s on 8 vCPUs (Intel Xeon).", "r²SCAN single points in our DFT code, with a search for lower electronic states (95 atoms): 790 s on 8 vCPUs (Intel Xeon).", "the phases, bands and saddle relaxed again in PBEsol, in our DFT code, with steps from PET-MAD (95 atoms): 2,209 s on 8 vCPUs (Intel Xeon).", "tighter PBEsol relaxations of the phases in our DFT code (95 atoms): 547 s on 8 vCPUs (Intel Xeon).", "PBEsol single points in our DFT code, with a search for lower electronic states (95 atoms): 328 s on 8 vCPUs (Intel Xeon).", "the phases, bands and saddle relaxed again in LDA, in our DFT code, with steps from PET-MAD (95 atoms): 2,313 s on 8 vCPUs (Intel Xeon).", "tighter LDA relaxations of the phases in our DFT code (95 atoms): 205 s on 8 vCPUs (Intel Xeon).", "LDA single points in our DFT code, with a search for lower electronic states (95 atoms): 247 s on 8 vCPUs (Intel Xeon).", "HSE06 single points in our DFT code, with a search for lower electronic states (95 atoms): 2,901 s on 16 vCPUs (Intel Xeon)."]}